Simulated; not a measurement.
{"material": "amorphous C₅₅Si₂₇N₁₁H₇ at 2.098 g/cm³", "family": "covalent amorphous films", "design": {"base": "C", "second": "Si", "second_percent": 27, "third": "N", "third_percent": 11, "fourth": "H", "fourth_percent": 7, "packing": 74}, "nominal_atomic_percent": {"C": 55.0, "H": 7.0, "N": 11.0, "Si": 27.0}, "method": "One cell of this glass, which learned potentials quenched from the melt and DFT then relaxed. One cell's values scatter about the glass's. Springs hindered gas molecules from forming while it was hot, and where there is Si they also hinder any O from bonding to C or H. The density is an input. So fast a quench leaves far more dangling bonds than a real film has, and the composition may really crystallise or unmix. VASP then calculated the cells in r²SCAN+rVV10 at one k-point, without spin. A learned potential proposes how the ions follow a strain or a field, and directions in which it slides are pinned. That can leave one cell's modulus a fifth too high. The moduli are Voigt's averages, an upper bound. Neighbours are counted within 0.4 Å of the sum of their covalent radii but not across four-membered rings, and their means are over the atoms other than hydrogen. The mean bond length averages each kind of bond's median, and leaves out bonds to hydrogen. The formation energy is from the elements' crystals and molecules, with no correction. The electrons' responses are plain r²SCAN's. The spectrum is of independent electrons on a finer mesh, with the empty bands raised by HSE06's shift. The index is at 633 nm, from ε∞ in a finite field, with that spectrum's dispersion.", "check_against_measurements": {"summary": "Against measurements on deposited films, at their measured densities, this method's mean error, and its root-mean-square error in a change, were: Young's modulus 15% high and 31% (9 cases, and 4 with no value); index 31% high and 76% (10 cases, and 7 with no value); dielectric constant κ 4% low and 23% (13 cases, and 1 with no value). Over amorphous materials of all sorts, they were 1% high and 2% for 50 bond lengths, and 1% high and 13% for 53 coordination numbers. The index did no better than predicting no change. No formation energy or thermal conductivity was compared.", "properties": {"Young's modulus": {"bar": "missed, with an error in a change of 31%, against a bar of 22% and 143% for predicting no change", "least_change_taken_as_resolved": "37%"}, "dielectric constant κ": {"bar": "missed, with an error in a change of 23%, against a bar of 15% and 40% for predicting no change", "least_change_taken_as_resolved": "27%"}, "mean bond length": {"bar": "missed, with an error in a change of 2.7% among films, against a bar of 2% and 22% for predicting no change", "least_change_taken_as_resolved": "4%"}, "mean coordination number": {"bar": "missed, with an error in a change of 13% (15% among films), against a bar of 10% and 69% for predicting no change", "least_change_taken_as_resolved": "17%"}}, "failed": {"refractive index": "an error in a change of 76%, against a bar of 3.5% and 18% for predicting no change"}}, "atoms_in_the_cell": {"C": 59, "H": 8, "N": 12, "Si": 29}, "density_g_per_cm3": 2.098, "youngs_modulus_gpa": 144.84, "mean_coordination": 3.32, "mean_bond_length_angstrom": 1.724, "formation_energy_ev_per_atom": 0.215, "pressure_gpa": -1.506, "bulk_modulus_gpa": 93.568, "shear_modulus_gpa": 58.309, "hse06_gap_between_levels_at_gamma_ev": 0.273, "failures": ["It gave no response to a field. Its gap in r²SCAN is under 0.25 eV, which is too narrow for a finite field."], "structure_from_the_learned_potential": {"cubic_cell_side_angstrom": 11.038, "positions_angstrom": {"C": [[0.314, 0.416, 7.065], [4.799, 0.972, 4.953], [3.569, 6.495, 0.629], [8.08, 5.709, 10.405], [4.796, 10.702, 1.687], [9.656, 6.884, 1.944], [2.039, 6.353, 8.047], [3.875, 3.989, 6.947], [7.205, 0.604, 1.695], [8.761, 4.331, 4.384], [1.145, 6.595, 9.046], [1.183, 3.63, 8.675], [7.686, 10.492, 5.274], [4.147, 9.698, 0.719], [9.176, 3.677, 10.107], [3.018, 9.276, 1.555], [1.091, 8.535, 2.52], [2.084, 8.235, 1.518], [2.95, 4.063, 0.144], [2.79, 10.027, 2.686], [5.825, 6.282, 0.183], [3.28, 2.983, 10.311], [4.617, 10.915, 4.177], [2.541, 1.295, 8.084], [6.234, 3.149, 3.384], [9.407, 7.379, 9.226], [6.453, 0.437, 9.767], [0.765, 10.153, 4.456], [3.336, 1.497, 2.72], [6.386, 9.858, 5.51], [6.03, 3.776, 0.043], [5.248, 9.58, 4.555], [2.321, 6.944, 1.069], [7.242, 7.989, 10.246], [3.852, 11.028, 2.864], [6.217, 8.975, 10.528], [1.499, 4.185, 0.564], [8.217, 4.324, 10.876], [4.459, 2.619, 9.641], [6.724, 5.039, 6.049], [6.815, 1.773, 9.837], [5.774, 2.749, 10.155], [9.891, 4.723, 9.316], [10.448, 2.709, 2.155], [1.459, 0.898, 7.47], [3.869, 5.103, 0.348], [10.463, 5.814, 2.092], [6.033, 0.086, 1.662], [4.806, 7.24, 0.425], [5.749, 9.949, 6.825], [9.332, 1.98, 2.047], [8.435, 8.311, 9.582], [7.078, 6.652, 10.698], [6.334, 10.281, 10.064], [1.563, 9.588, 3.323], [9.139, 6.013, 9.548], [5.273, 4.972, 0.174], [5.067, 8.608, 0.235], [7.315, 3.661, 0.714]], "H": [[0.627, 0.196, 4.352], [6.048, 4.15, 2.969], [5.458, 8.979, 3.672], [8.614, 9.361, 9.372], [8.592, 6.754, 2.167], [3.768, 10.251, 10.881], [6.348, 9.764, 7.715], [7.113, 4.925, 7.071]], "N": [[0.222, 8.492, 7.055], [9.588, 6.306, 5.973], [0.278, 4.432, 4.404], [8.737, 10.023, 4.798], [0.879, 1.278, 10.809], [9.29, 0.57, 10.54], [1.376, 6.774, 5.316], [2.288, 1.855, 2.148], [10.149, 10.126, 1.206], [4.236, 7.126, 6.294], [0.329, 9.579, 9.675], [2.692, 9.121, 6.494]], "Si": [[10.125, 4.267, 3.137], [10.554, 3.737, 7.739], [10.36, 8.656, 2.104], [0.991, 2.38, 1.166], [8.968, 0.359, 1.178], [8.712, 1.903, 9.656], [4.544, 2.467, 3.888], [8.063, 6.049, 5.005], [7.266, 3.478, 4.942], [9.725, 1.499, 7.446], [1.819, 2.093, 9.582], [10.79, 7.481, 5.722], [10.139, 4.697, 5.636], [1.074, 9.843, 6.321], [10.836, 10.766, 10.661], [4.374, 8.893, 6.112], [4.922, 5.513, 6.099], [5.561, 0.845, 6.662], [0.658, 4.917, 9.914], [4.132, 2.208, 7.85], [1.664, 5.42, 4.216], [2.459, 4.584, 7.84], [7.475, 2.442, 2.092], [2.471, 7.374, 6.553], [10.098, 9.205, 4.297], [3.477, 4.184, 5.002], [0.047, 8.185, 8.817], [7.764, 1.332, 6.065], [1.271, 5.626, 1.809]]}}, "structure_relaxed_by_dft": {"cubic_cell_side_angstrom": 11.038, "positions_angstrom": {"C": [[0.29, 0.436, 7.048], [4.851, 0.995, 4.946], [3.55, 6.507, 0.573], [8.072, 5.711, 10.398], [4.791, 10.693, 1.713], [9.669, 6.93, 1.909], [2.022, 6.345, 8.074], [3.879, 4.011, 6.944], [7.231, 0.538, 1.763], [8.746, 4.392, 4.36], [1.145, 6.585, 9.095], [1.165, 3.611, 8.669], [7.699, 10.403, 5.228], [4.132, 9.728, 0.705], [9.164, 3.681, 10.066], [3.015, 9.275, 1.562], [1.1, 8.503, 2.546], [2.072, 8.233, 1.497], [2.925, 4.073, 0.105], [2.81, 9.978, 2.724], [5.819, 6.296, 0.161], [3.247, 3.003, 10.279], [4.645, 10.91, 4.211], [2.525, 1.296, 8.047], [6.238, 3.154, 3.317], [9.434, 7.395, 9.258], [6.454, 0.462, 9.837], [0.756, 10.11, 4.48], [3.346, 1.455, 2.735], [6.444, 9.755, 5.525], [5.97, 3.772, 0.013], [5.254, 9.571, 4.583], [2.301, 6.954, 1.047], [7.263, 8.003, 10.265], [3.871, 10.991, 2.91], [6.229, 8.985, 10.542], [1.482, 4.183, 0.57], [8.195, 4.328, 10.829], [4.415, 2.614, 9.589], [6.721, 5.016, 6.032], [6.804, 1.792, 9.864], [5.687, 2.733, 10.158], [9.866, 4.738, 9.289], [10.441, 2.719, 2.174], [1.436, 0.942, 7.422], [3.841, 5.14, 0.298], [10.458, 5.837, 2.079], [6.042, 0.035, 1.706], [4.782, 7.255, 0.378], [5.779, 9.944, 6.856], [9.323, 1.971, 2.083], [8.462, 8.33, 9.606], [7.084, 6.666, 10.702], [6.361, 10.296, 10.114], [1.58, 9.539, 3.355], [9.15, 6.023, 9.551], [5.266, 4.996, 0.138], [5.043, 8.623, 0.205], [7.288, 3.565, 0.575]], "H": [[0.627, 0.159, 4.372], [6.042, 4.164, 2.913], [5.418, 8.959, 3.694], [8.646, 9.383, 9.396], [8.59, 6.819, 2.075], [3.742, 10.283, 10.869], [6.365, 9.742, 7.756], [7.118, 4.885, 7.056]], "N": [[0.237, 8.465, 7.093], [9.575, 6.301, 5.992], [0.263, 4.447, 4.403], [8.838, 10.172, 4.801], [0.874, 1.278, 10.814], [9.285, 0.59, 10.581], [1.358, 6.747, 5.362], [2.275, 1.766, 2.157], [10.204, 10.134, 1.208], [4.221, 7.119, 6.35], [0.36, 9.625, 9.654], [2.699, 9.124, 6.535]], "Si": [[10.117, 4.292, 3.113], [10.551, 3.759, 7.74], [10.379, 8.668, 2.107], [0.995, 2.368, 1.199], [9.001, 0.335, 1.24], [8.73, 1.888, 9.635], [4.557, 2.459, 3.851], [8.059, 6.078, 5.058], [7.267, 3.482, 4.881], [9.71, 1.515, 7.421], [1.788, 2.063, 9.568], [10.78, 7.477, 5.75], [10.137, 4.688, 5.641], [1.079, 9.834, 6.352], [10.847, 10.782, 10.67], [4.378, 8.882, 6.156], [4.913, 5.504, 6.109], [5.584, 0.847, 6.66], [0.645, 4.9, 9.926], [4.105, 2.231, 7.772], [1.661, 5.423, 4.234], [2.432, 4.571, 7.818], [7.463, 2.391, 2.047], [2.448, 7.38, 6.596], [10.122, 9.167, 4.309], [3.521, 4.217, 4.943], [0.074, 8.198, 8.859], [7.753, 1.398, 6.004], [1.276, 5.641, 1.833]]}}, "run_times": ["melt and quenches on learned NEPs in LAMMPS, and an anneal on PET-MAD-S 1.6, 6 runs (103 to 108 atoms): 4,508 to 4,723 s each on 4 vCPUs (AMD EPYC, Intel Xeon).", "r²SCAN+rVV10 relaxation in VASP, 3 runs (103 to 108 atoms): 809 to 973 s each on 16 vCPUs (AMD EPYC, Intel Xeon).", "a step, with no result, 2 runs: 62 to 3,737 s each on 16 vCPUs (AMD EPYC).", "r²SCAN+rVV10 elastic constants in VASP, 3 runs (103 to 108 atoms): 803 to 1,396 s each on 16 vCPUs (AMD EPYC).", "HSE06 levels in VASP, 2 runs (103 to 108 atoms): 58 to 652 s each on 16 vCPUs (AMD EPYC, Intel Xeon).", "r²SCAN optical spectrum in VASP, 2 runs (103 to 108 atoms): 443 to 572 s each on 16 vCPUs (AMD EPYC, Intel Xeon)."]}